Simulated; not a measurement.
{"material": "amorphous Si₆₄Ca₂₃Zr₁₃ oxynitride with 44% N", "family": "silicate glasses and oxynitrides", "design": {"base": "Si", "second": "Ca", "second_percent": 23, "third": "Zr", "third_percent": 13, "fourth": null, "fourth_percent": 0, "nitrogen": 44}, "nominal_atomic_percent": {"Ca": 9.38, "N": 26.05, "O": 33.15, "Si": 26.11, "Zr": 5.3}, "method": "One cell of this glass, which learned potentials quenched from the melt and DFT then relaxed. One cell's values scatter about the glass's. Springs kept the hot anions from pairing. So fast a quench leaves more disorder than a real glass has, and the composition may really crystallise or unmix. VASP then calculated the cells in r²SCAN+rVV10 at one k-point, without spin. A cell counts as relaxed if no force is over 0.15 eV/Å. A learned potential proposes how the ions follow a strain or a field, and directions in which it slides are pinned. That can leave one cell's modulus a fifth too high. The moduli are Voigt's averages, an upper bound. Neighbours are counted within 1.32 times the cation's usual distance to its three nearest anions, and their means are over the cations. The mean bond length averages each kind of bond's median. The formation energy is from the elements' crystals and molecules, whose runs had their own cutoff and k-meshes, with no correction. The electrons' responses are plain r²SCAN's. The spectrum is of independent electrons on a finer mesh, with the empty bands raised by HSE06's shift. Tauc's line is fitted where α is 30,000 to 200,000 per cm, and no gap is given where it ends well below the cells' lowest transitions. The index is at 633 nm, from ε∞ in a finite field, with that spectrum's dispersion.", "check_against_measurements": {"summary": "Against measurements on dense films and bulk glasses of oxides and oxynitrides, this method's mean error, and its root-mean-square error in a change, were: density 1% low and 5% (45 cases); Young's modulus 18% low and 21% (29 cases); index 1% high and 3% (34 cases); dielectric constant κ 3% low and 37% (76 cases); Tauc gap 13% low and 23% (31 cases, and 1 with no value). Over amorphous materials of all sorts, they were 1% high and 2% for 50 bond lengths, and 1% high and 13% for 53 coordination numbers. No formation energy or thermal conductivity was compared.", "properties": {"density": {"bar": "met", "least_change_taken_as_resolved": "12%"}, "Young's modulus": {"bar": "missed, with an error in a change of 21% (23% among films), against a bar of 11% and 64% for predicting no change", "least_change_taken_as_resolved": "26%"}, "refractive index": {"bar": "missed, with an error in a change of 4.1% among films, against a bar of 3.5% and 19% for predicting no change", "least_change_taken_as_resolved": "7%"}, "dielectric constant κ": {"bar": "missed, with an error in a change of 37% (45% among films), against a bar of 15% and 90% for predicting no change", "least_change_taken_as_resolved": "45%"}, "Tauc gap": {"bar": "missed, with an error in a change of 23%, against a bar of 9% and 39% for predicting no change", "least_change_taken_as_resolved": "26%"}, "mean bond length": {"bar": "missed, with an error in a change of 2.7% among films, against a bar of 2% and 22% for predicting no change", "least_change_taken_as_resolved": "4%"}, "mean coordination number": {"bar": "missed, with an error in a change of 13% (15% among films), against a bar of 10% and 69% for predicting no change", "least_change_taken_as_resolved": "17%"}}}, "atoms_in_the_cell": {"Ca": 10, "N": 26, "O": 33, "Si": 26, "Zr": 5}, "density_g_per_cm3": 3.239, "youngs_modulus_gpa": 129.814, "mean_coordination": 4.732, "mean_bond_length_angstrom": 1.994, "formation_energy_ev_per_atom": -2.283, "static_dielectric_constant": 10.294, "refractive_index": 1.9, "tauc_gap_ev": 3.808, "bulk_modulus_gpa": 95.032, "shear_modulus_gpa": 51.014, "electronic_dielectric_constant": 3.499, "hse06_gap_between_levels_at_gamma_ev": 3.537, "failures": [], "structure_from_the_learned_potential": {"cubic_cell_side_angstrom": 10.84, "positions_angstrom": {"Ca": [[3.324, 4.719, 4.767], [1.636, 10.558, 5.016], [6.355, 6.173, 9.593], [6.99, 4.93, 3.779], [8.342, 5.767, 6.946], [4.674, 2.35, 2.447], [6.359, 8.472, 3.037], [9.303, 10.496, 3.379], [0.81, 5.644, 8.317], [4.836, 7.557, 7.039]], "N": [[7.19, 1.964, 6.414], [1.464, 4.497, 10.479], [10.689, 5.362, 3.586], [7.446, 4.462, 10.522], [6.146, 9.266, 5.77], [0.745, 2.619, 8.47], [2.626, 8.877, 3.151], [6.6, 2.034, 1.212], [1.216, 4.459, 6.109], [4.594, 0.852, 5.976], [1.869, 10.215, 8.29], [10.427, 8.247, 3.687], [4.482, 8.841, 9.497], [2.866, 2.26, 4.217], [7.926, 10.227, 7.915], [10.302, 6.616, 6.089], [0.978, 3.079, 2.273], [4.698, 9.489, 1.264], [4.35, 3.276, 6.333], [1.02, 1.399, 10.759], [4.182, 5.583, 10.756], [1.754, 1.586, 6.529], [3.692, 0.325, 10.152], [3.515, 2.855, 0.336], [9.185, 1.158, 1.299], [2.807, 0.711, 1.99]], "O": [[8.465, 2.428, 9.01], [10.001, 3.428, 10.772], [2.117, 8.963, 10.764], [5.053, 6.886, 1.92], [8.287, 3.979, 2.176], [4.756, 10.387, 3.688], [9.639, 10.663, 9.984], [5.796, 4.4, 1.875], [10.418, 6.77, 1.514], [9.991, 2.618, 6.317], [3.335, 4.208, 8.634], [6.605, 10.809, 10.478], [7.151, 7.606, 7.561], [7.429, 10.233, 2.147], [8.782, 8.903, 5.712], [1.918, 6.716, 4.791], [10.329, 8.71, 8.405], [5.556, 2.701, 8.642], [0.598, 9.014, 6.128], [9.421, 4.953, 8.678], [5.551, 5.304, 7.705], [3.301, 4.836, 2.494], [8.813, 1.881, 4.177], [0.018, 10.032, 1.342], [1.946, 7.55, 8.036], [5.862, 2.933, 4.233], [4.433, 6.908, 4.676], [2.138, 6.856, 1.346], [8.13, 6.82, 3.218], [10.465, 0.327, 7.595], [3.464, 9.107, 5.603], [8.214, 4.235, 5.394], [0.469, 0.885, 3.553]], "Si": [[4.838, 10.141, 5.333], [4.749, 3.886, 7.879], [1.091, 0.936, 8.005], [10.454, 0.443, 0.396], [5.693, 2.254, 5.673], [9.731, 6.728, 3.04], [7.079, 3.618, 1.078], [0.999, 8.79, 7.742], [5.075, 10.186, 10.584], [1.757, 1.789, 3.043], [0.658, 3.011, 6.734], [7.471, 9.035, 6.783], [7.474, 0.647, 1.117], [9.509, 10.155, 8.462], [2.774, 1.37, 0.34], [2.93, 9.761, 9.543], [0.633, 3.016, 10.135], [3.182, 4.22, 10.282], [8.793, 3.892, 9.719], [3.264, 1.987, 5.821], [8.537, 2.669, 5.593], [0.511, 5.683, 5.153], [3.108, 7.824, 4.474], [3.662, 10.109, 2.465], [4.539, 5.377, 1.572], [10.2, 8.137, 5.405]], "Zr": [[9.774, 2.707, 2.579], [3.739, 7.71, 0.433], [0.885, 8.387, 1.896], [7.021, 1.349, 8.414], [1.196, 5.055, 1.765]]}}, "structure_relaxed_by_dft": {"cubic_cell_side_angstrom": 10.833, "positions_angstrom": {"Ca": [[3.336, 4.715, 4.761], [1.645, 10.536, 4.985], [6.439, 6.212, 9.597], [6.969, 4.949, 3.768], [8.323, 5.751, 6.918], [4.67, 2.348, 2.462], [6.351, 8.467, 3.051], [9.317, 10.478, 3.379], [0.798, 5.642, 8.288], [4.833, 7.542, 7.051]], "N": [[7.179, 1.965, 6.436], [1.468, 4.505, 10.465], [10.665, 5.345, 3.563], [7.432, 4.449, 10.526], [6.141, 9.257, 5.756], [0.758, 2.625, 8.461], [2.627, 8.869, 3.146], [6.576, 2.013, 1.207], [1.232, 4.45, 6.081], [4.579, 0.849, 5.985], [1.862, 10.211, 8.283], [10.432, 8.233, 3.682], [4.481, 8.851, 9.492], [2.875, 2.265, 4.211], [7.912, 10.211, 7.913], [10.301, 6.606, 6.074], [0.974, 3.084, 2.263], [4.709, 9.481, 1.273], [4.344, 3.272, 6.343], [1.008, 1.396, 10.741], [4.188, 5.584, 10.747], [1.741, 1.574, 6.512], [3.69, 0.331, 10.156], [3.501, 2.862, 0.336], [9.178, 1.179, 1.314], [2.802, 0.712, 1.99]], "O": [[8.482, 2.436, 9.008], [10.004, 3.456, 10.768], [2.112, 8.95, 10.741], [5.068, 6.883, 1.914], [8.264, 3.955, 2.193], [4.738, 10.382, 3.699], [9.604, 10.652, 9.996], [5.777, 4.376, 1.881], [10.404, 6.783, 1.492], [9.973, 2.645, 6.324], [3.346, 4.221, 8.625], [6.615, 10.781, 10.48], [7.146, 7.596, 7.535], [7.442, 10.219, 2.161], [8.778, 8.903, 5.698], [1.924, 6.697, 4.768], [10.325, 8.699, 8.417], [5.541, 2.671, 8.649], [0.593, 9.018, 6.122], [9.396, 4.977, 8.674], [5.602, 5.282, 7.733], [3.287, 4.85, 2.493], [8.798, 1.843, 4.198], [0.017, 10.042, 1.355], [1.953, 7.544, 8.008], [5.856, 2.94, 4.245], [4.443, 6.899, 4.673], [2.143, 6.854, 1.317], [8.118, 6.824, 3.189], [10.444, 0.324, 7.607], [3.456, 9.091, 5.602], [8.193, 4.224, 5.367], [0.468, 0.91, 3.569]], "Si": [[4.828, 10.136, 5.342], [4.763, 3.878, 7.883], [1.083, 0.936, 7.996], [10.435, 0.454, 0.402], [5.688, 2.249, 5.687], [9.725, 6.728, 3.026], [7.065, 3.598, 1.084], [0.997, 8.788, 7.733], [5.07, 10.182, 10.588], [1.76, 1.803, 3.041], [0.661, 3.011, 6.72], [7.468, 9.032, 6.766], [7.475, 0.639, 1.126], [9.491, 10.142, 8.469], [2.764, 1.375, 0.341], [2.93, 9.765, 9.528], [0.637, 3.023, 10.123], [3.183, 4.227, 10.268], [8.787, 3.904, 9.721], [3.254, 1.987, 5.821], [8.515, 2.656, 5.6], [0.507, 5.669, 5.13], [3.109, 7.812, 4.462], [3.665, 10.102, 2.46], [4.537, 5.372, 1.572], [10.196, 8.128, 5.395]], "Zr": [[9.768, 2.71, 2.619], [3.758, 7.692, 0.408], [0.896, 8.386, 1.857], [7.028, 1.346, 8.45], [1.195, 5.057, 1.747]]}}, "run_times": ["melt and quench on the learned potential PET-MAD-S 1.6 (with VASP's single points, to correct its pressure), 6 runs (98 to 101 atoms): 5,344 to 6,973 s each on 4 vCPUs (AMD EPYC).", "r²SCAN+rVV10 relaxation in VASP, 6 runs (98 to 101 atoms): 351 to 824 s each on 16 vCPUs (AMD EPYC, Intel Xeon).", "r²SCAN response to a field in VASP, 4 runs (98 to 101 atoms): 1,060 to 2,500 s each on 16 vCPUs (AMD EPYC, Intel Xeon).", "r²SCAN+rVV10 force constants in VASP, 4 runs (98 to 101 atoms): 576 to 639 s each on 16 vCPUs (AMD EPYC, Intel Xeon).", "r²SCAN+rVV10 elastic constants in VASP, 6 runs (98 to 101 atoms): 654 to 1,136 s each on 16 vCPUs (AMD EPYC, Intel Xeon).", "HSE06 levels in VASP, 4 runs (98 to 101 atoms): 172 to 240 s each on 16 vCPUs (AMD EPYC).", "r²SCAN optical spectrum in VASP, 4 runs (98 to 101 atoms): 541 to 774 s each on 16 vCPUs (AMD EPYC, Intel Xeon)."]}